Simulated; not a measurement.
{"formula": "Ga2TiF8", "space_group": "C2/m", "property": "dielectric response", "method": {"name": "r²SCAN+U (U = 1.4 eV on Ti) perturbation theory, at 0 K", "program": "dft", "known_error": "In our tests against measurements, in r²SCAN without a U, electronic permittivities under 5, in transition metals' compounds, were typically 10% off (4 crystals), and static ones under 20 were 4% off (85, mostly measured at room temperature)."}, "notes": ["The indices and the reflectance, at normal incidence, hold well below the gap and above the vibrations, and the polarisability is by Clausius and Mossotti's relation. A single permittivity is a mean over directions, and the single index and the reflectance follow from the mean electronic permittivity. The principal indices are listed lowest first, and the birefringence is their spread.", "Tensors have x along a and y in the plane of a and b, and a Born tensor is that of the atom at its site's listed position, with a row for each direction of the field. An element's sites are numbered in the structure's order.", "The listed frequencies are harmonic, at Γ and transverse, with each degenerate set given once. Stability away from Γ wasn't calculated.", "The remaining notes are on the crystal's structure and ground state.", "In our tests on five chlorides and bromides, the gap in r²SCAN with a U was up to 1.5 eV too narrow. We have tested no fluoride, whose gap may be several eV too narrow."], "structure": {"cell": {"a": 8.358, "b": 6.844, "c": 5.111, "beta": 92.55}, "sites": [["Ga", "4i", 0.4448, 0, 0.7793], ["Ti", "2a", 0, 0, 0], ["F", "4i", 0.2053, 0, 0.8646], ["F", "4i", 0.3609, 0, 0.4353], ["F", "8j", 0.0649, 0.1973, 0.2379]], "relaxed_in": "r²SCAN+U (U = 1.4 eV on Ti)", "starting_structure": "a calculated one from the Alexandria database"}, "values": {"static_permittivity": 13.0, "electronic_permittivity": 2.96, "ionic_permittivity": 10.0, "refractive_index": 1.72, "principal_refractive_indices": [1.635, 1.681, 1.836], "birefringence": 0.2, "reflectance_below_the_gap": 0.07, "electronic_polarisability_Å3_per_formula_unit": 13.8, "static_permittivity_tensor": [[11.2, 0, -2.46], [0, 21.2, 0], [-2.46, 0, 6.53]], "electronic_permittivity_tensor": [[2.82, 0, -0.03], [0, 3.37, 0], [-0.03, 0, 2.68]], "born_charges_e": [{"site": "Ga", "mean": 2.87, "tensor": [[2.65, 0, -0.27], [0, 3.16, 0], [-0.31, 0, 2.8]]}, {"site": "Ti", "mean": 4.96, "tensor": [[5.19, 0, -0.51], [0, 6.06, 0], [-0.05, 0, 3.65]]}, {"site": "F1", "mean": -1.44, "tensor": [[-3.07, 0, 0.64], [0, -0.55, 0], [0.37, 0, -0.69]]}, {"site": "F2", "mean": -1.18, "tensor": [[-0.97, 0, 0.21], [0, -0.61, 0], [0.32, 0, -1.96]]}, {"site": "F3", "mean": -1.37, "tensor": [[-0.6, -0.06, -0.17], [-0.27, -2.51, -0.7], [-0.18, -0.32, -0.99]]}], "infrared_active_frequencies_cm-1": [128, 130, 142, 163, 194, 209, 239, 287, 296, 307, 326, 458, 506, 529, 543], "permittivity_that_each_adds": [1.99, 0.56, 1.58, 1.68, 0.09, 1.44, 0.37, 0.05, 0.04, 0.1, 0.77, 0.43, 0.35, 0.15, 0.42], "other_optical_frequencies_cm-1": [41, 98, 112, 158, 175, 223, 260, 277, 310, 346, 377, 455, 457, 536, 612], "highest_polar_longitudinal_frequency_cm-1": 681}, "ground_state": {"method": "r²SCAN+U", "program": "dft", "energy_above_hull_meV_per_atom": 91, "magnetic_order": "none"}, "notes_on_the_results": {"notes": ["Of the 10.0 that the ions add to the mean permittivity, 1.99 comes from the vibration at 128 cm⁻¹ (kinetic energy 78% F and 22% Ga), 1.68 from that at 163 cm⁻¹ (82% F and 18% Ga) and 1.58 from that at 142 cm⁻¹ (56% F and 38% Ga). The polar vibrations' mean frequency, weighted by what each adds and taken over inverse squares, is 168 cm⁻¹.", "The lowest optical vibration's kinetic energy is 96% F, and the highest one's 100% F.", "The structure's symmetry forbids piezoelectricity."]}, "run_times": {"this_property": ["r²SCAN+U DFPT Γ-point phonons, permittivity and Born charges with their ground state (11 atoms, 96 k-points, further k-points of its own for the field's response): 27 s on 16 vCPUs (AMD EPYC)."]}}